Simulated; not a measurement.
{"formula": "Ag2AuAl", "space_group": "P4/nmm", "property": "orbital make-up of the electronic states", "method": {"name": "r²SCAN, with Löwdin's projections of the states", "program": "our DFT code", "known_error": "In our tests on 61 crystals, our DFT code and VASP agreed within 0.05 eV on a centre and 1 point on a share nine times in ten, but another choice of orbitals often changes a share by 10 to 60% of itself, and typically moves a centre by 0.1 eV, or by 0.3 for an early metal's d and 0.7 for a metal's p."}, "notes": ["Our DFT code projects the states on free atoms' orbitals, made orthogonal by Löwdin's method, and our own script averages over energy, so counts and shares are approximate.", "A shell's centre is the mean energy of the middle 80% of its filled states, over all its element's atoms, and its marks are the means around their 10% and 90% points. Its count includes its share of the bonds, so a formally empty shell has one too.", "Energies are from the Fermi level, and states are counted down to −12 eV, or −17 for Al 3p. A shell may have gaps between its marks, so its centre is a mean and needn't be a level. Weight in a distant band can pull a mark far out, and the centre too.", "Densities of states are of both spins, and are converged to about 5%, except beside narrow peaks and in dips. Those at the Fermi level are averaged over about 0.1 eV, so beside a steep edge they take in its tail.", "These states are calculated without spin–orbit coupling, which would split Au 5d."], "caution": "Some of these results are doubtful; see the notes after them.", "structure": {"origin_choice": 2, "cell": {"a": 4.292, "c": 7.252}, "sites": [["Ag", "2a", 0.75, 0.25, 0], ["Ag", "2c", 0.25, 0.25, 0.257], ["Au", "2c", 0.25, 0.25, 0.7112], ["Al", "2b", 0.75, 0.25, 0.5]], "relaxed_in": "r²SCAN", "starting_structure": "a calculated one from the Alexandria database"}, "values": {"filled_shells": {"Ag 4d": {"electrons_per_atom": 9.8, "centre_eV": -5.04, "lower_mark_eV": -6.5, "upper_mark_eV": -3.7}, "Au 5d": {"electrons_per_atom": 9.6, "centre_eV": -5.58, "lower_mark_eV": -6.9, "upper_mark_eV": -3.8}, "Al 3p": {"electrons_per_atom": 2.5, "centre_eV": -4.62, "lower_mark_eV": -8.5, "upper_mark_eV": -0.8}}, "states_at_the_fermi_level_per_eV_per_atom": 0.25, "mean_states_per_eV_per_atom_in_ranges_from_the_fermi_level": {"−1.5 to 0 eV": 0.27, "−0.3 to 0 eV": 0.25, "0 to 0.3 eV": 0.25, "0 to 1.5 eV": 0.24}, "shares_at_the_fermi_level_percent": {"Al 3p": 31, "Ag 4d": 9, "Au 5d": 8, "the rest": 52}, "states_at_the_fermi_level_per_eV_per_atom_of_its_element": {"Ag 4d": 0.045, "Au 5d": 0.083, "Al 3p": 0.31}}, "ground_state": {"method": "r²SCAN", "program": "our DFT code", "energy_above_hull_meV_per_atom": 44, "magnetic_order": "none"}, "notes_on_the_results": {"notes": ["Within 1.5 eV of the Fermi level the density of states, per eV and atom and averaged over about 0.1 eV, is highest (0.31) at −1.05 eV. Within 1.5 eV of the Fermi level it is lowest (0.22) at +0.45 eV.", "The rest of the states lies in shells that aren't named, such as most elements' outer s, or in no orbital, as between the atoms. At the Fermi level it is so large that the named shells are a poor description. Most metals' empty p shells aren't projected on, so their neighbours' counts and shares take in part of that weight."]}, "run_times": {"this_property": ["Our DFT code, r²SCAN single point with density of states (8 atoms, 320 k-points, 2,025-point k-mesh for the density of states): 25 s on 4 vCPUs (AMD EPYC)."]}}